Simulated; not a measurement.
{"formula": "La2Mg2Ni15", "space_group": "R-3m", "property": "relaxed structure and formation energy", "method": {"name": "r²SCAN", "program": "dft", "known_error": "On magnetic metals in our tests, it missed measured formation enthalpies by 0.08 eV per atom and volumes by 2% on average. Its competing phases and elements may have used any of our builds. Put on one zero, their energies agreed within 0.13 meV per atom in nine of ten, but about one magnetic run in fifty ended in another state."}, "notes": ["A learned potential took the relaxation's first steps, and DFT finished it. No distortion of lower symmetry was looked for, except any that an order of spins or orbitals brings, so the crystal may be unstable against one.", "The hull is built from a list of measured and predicted phases of these elements, in the same method. Most of those were relaxed by a learned potential and then loosely by DFT, which in a few left the potential's cell as it was.", "In our tests the cohesive energies of 22 transition metals missed by 0.4 eV per atom on average, and a compound carries its elements' errors in proportion.", "The states at the Fermi level are averaged over about 0.1 eV.", "A label such as Ni1 counts that element's sites, in the structure's order.", "The formation energy is relative to double hcp La, hcp Mg and ferromagnetic fcc Ni.", "Our list of phases has no other structure of this formula, so none was compared.", "r²SCAN can give a metal moments that are too large, or that the real one lacks, and can choose the wrong order."], "values": {"formation_energy_eV_per_atom": -0.149, "energy_above_hull_meV_per_atom": 53, "cohesive_energy_eV_per_atom": 4.42, "band_gap_eV": 0.0, "states_at_fermi_level_per_eV_per_atom": 0.82, "unenhanced_sommerfeld_coefficient_mJ_per_K2_per_mol_of_atoms": 1.94, "density_g_per_cm3": 7.95, "volume_Å3_per_atom": 13.26, "magnetic_order": "ferromagnetic", "kind_of_order_is_decided_in_this_method": true, "net_moment_μB_per_formula_unit": 5.39, "dimensions_of_bonding": 3, "is_polar": false, "nearest_neighbours_Å": {"Ni–Ni": 2.41, "Mg–Mg": 2.51, "La–Ni": 2.99}, "neighbours": {"La": "18 Ni at 2.99 to 3.33 Å, 1 Mg at 3.06 Å and 1 La at 3.66 Å", "Mg": "1 Mg at 2.51 Å, 12 Ni (3 at 2.56, 3 at 2.58 and 6 at 2.79 Å) and 1 La at 3.06 Å", "Ni1": "8 Ni (4 at 2.41 and 4 at 2.43 Å), 2 Mg at 2.56 Å and 2 La at 3.33 Å [icosahedron]", "Ni2": "8 Ni at 2.41 to 2.59 Å, 2 Mg at 2.79 Å and 2 La at 2.99 Å [distorted icosahedron]", "Ni3": "8 Ni at 2.43 to 2.59 Å, 1 Mg at 2.58 Å and 3 La (1 at 2.99, 1 at 3.12 and 1 at 3.24 Å) [distorted icosahedron]"}, "lowest_mixture_of_other_formulas": [{"formula": "LaNi5", "space_group": "P6/mmm", "share_of_atoms": 0.632, "formation_energy_eV_per_atom": -0.235, "structure_is_from": "the Materials Project"}, {"formula": "MgNi2", "space_group": "P6_3/mmc", "share_of_atoms": 0.316, "formation_energy_eV_per_atom": -0.167, "structure_is_from": "the Materials Project"}, {"formula": "Ni", "share_of_atoms": 0.053}], "energy_above_that_mixture_meV_per_atom": 53}, "structure": {"cell": {"a": 8.426, "c": 12.297}, "sites": [["La", "6c", 0, 0, 0.3514], ["Mg", "6c", 0, 0, 0.1022], ["Ni", "9d", 0.5, 0, 0.5], ["Ni", "18f", 0.2957, 0, 0], ["Ni", "18h", 0.1656, 0.8344, 0.176]], "relaxed_in": "r²SCAN", "before_relaxation": {"source": "a calculated one from the Alexandria database", "space_group": "R-3m", "cell": {"a": 8.485, "c": 12.443}, "sites": [["La", "6c", 0, 0, 0.3507], ["Mg", "6c", 0, 0, 0.1021], ["Ni", "9d", 0.5, 0, 0.5], ["Ni", "18f", 0.2966, 0, 0], ["Ni", "18h", 0.1662, 0.8338, 0.1769]]}}, "notes_on_the_results": {"notes": ["The relaxed crystal is itself among the listed phases, one from Alexandria."]}, "run_times": {"relaxation_and_ground_state": ["The learned potential PET-OMat, first guess at the structure, which DFT may not use (19 atoms): 12 s on 4 vCPUs (AMD EPYC).", "r²SCAN single point, 2 runs (19 atoms): 10 s (175 k-points, light settings) and 30 s (50 k-points, spin-polarised) on 4 vCPUs.", "r²SCAN single point, 13 runs (spin-polarised): from 8 s (19 atoms, 196 k-points, light settings) to 3.8 min (38 atoms, 98 k-points, light settings) on 16 vCPUs, summing to 9.7 min.", "r²SCAN relaxation, 4 runs (spin-polarised): from 34 s (19 atoms, 175 k-points, 6 steps) to 99 s (38 atoms, 98 k-points, 4 steps) on 16 vCPUs, summing to 4.3 min.", "r²SCAN single point with band energies (19 atoms, 400 k-points, bands at 110 k-points, spin-polarised): 50 s on 16 vCPUs (AMD EPYC).", "Together these used 4.0 vCPU-hours."]}}